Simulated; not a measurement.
{"material": "amorphous SiO₂/largely crystalline HfO₂ with an oxide layer of Th, at 3.6×10¹⁴ cations/cm²", "family": "thinner and thicker dipole layers between amorphous silica and largely crystalline hafnia", "design": {"dopant": "Th", "codopant": null, "share": 50, "cations": 4}, "added_cations_1e14_per_cm2": {"Th": 3.63}, "method": "Learned potentials made this structure. NEP89 quenched the two films, and PET-MAD relaxed them, and then, with every mass set to 25 u, melted the middle of the stack at 5000 K, held it at 3200 K for 4.5 ps, cooled it to 1400 K in 9 ps and then to 100 K, and relaxed it. r²SCAN at 500 eV (PAW, Γ point, dipole correction) then relaxed it for up to 12 steps, towards 0.12 eV/Å. Atoms tagged 0 stayed where the potentials put them, and those tagged 2 moved as one body. The undoped stacks' and crystalline oxides' values were calculated beforehand in the DFT code, with the same PAW files. A threshold shift is the vacuum step of a blank, which is the same stack with a layer of HfO₂, less this stack's. The blank's layer has as many cations as this one. What HSE06 adds to the blank is taken from a blank with eight. No cell was tested for whether bonds still join the silica to the hafnia.", "check_against_measurements": "At this dose the method failed its check. With La, Al and Y, mean shifts from the blank were 0.165 V off, where predicting no shift gives 0.166, though the three came out in the measured order. From the stack with no layer, which wasn't the check's zero, they were 0.05 V off. The measured values were interpolated or scaled from other doses, and the other elements and quantities are unchecked at this one. No measured shift was compared for Th.", "limits": "There is no silicon channel, gate metal or fixed charge, and the layer was put at the interface by hand. The potentials have no explicit long-range electrostatics. PET-MAD's energies favour large dipoles more than r²SCAN's do, so it probably exaggerates differences between layers. The slab's free faces can set its gap. The melt's height is fixed by an assumed volume for each oxide, which the added thickness mostly repeats.", "note": "This is one small glass. Its step scatters from glass to glass by 0.6 to 1.2 V, depending on the layer, so only the mean of many is a prediction. A state's shares are as the DFT code divides it among the atoms, and another division would give other shares.", "zero_of_the_shifts": "The blank only adds HfO₂ to HfO₂, which should shift nothing, yet its vacuum step lies 0.21 ± 0.05 V from that of the stack with no layer, for an unknown cause. So the zero of these shifts is unsure by about that much, and those from the blank were mostly more negative than the measured ones.", "threshold_shift_of_all_cells_V": {"mean": -0.391, "standard_error": 0.071, "cells": 128, "mean_from_the_stack_with_no_layer": -0.178}, "r2SCAN": {"vacuum_step_hafnia_less_silica_eV": -1.832, "slab_gap_eV": 4.241, "highest_filled_state_shares": {"O": 0.91, "Si": 0.04, "Hf": 0.0, "Th": 0.05}, "lowest_empty_state_shares": {"O": 0.39, "Si": 0.0, "Hf": 0.59, "Th": 0.02}, "threshold_shift_V": 0.369, "largest_force_left_eV_per_angstrom": 0.093, "dopants": {"Th": {"effective_coordination_number": 5.19, "oxygen_bond_angstrom": 2.293, "share_of_its_oxygens_on_Si": 0.45, "share_of_its_oxygens_on_Hf": 0.6}}, "Si_O_Si_bridges": 41, "oxygens_on_one_Si": 14, "O_O_bonds": 0}, "structure_from_the_learned_potentials": {"cell_angstrom": [10.5, 10.5, 28.0], "elements": "O Si O Si O O Si Si O Si O Si O O O O Si O O O O Si Si O O O Si O O O O O Si O O O O Si O O O O Si O O Si Si Si O O O Si O O Si O O O O O O Si Si O O O O O Si Si Si Si O O O O O Hf O Hf O Hf O O O O Hf O O O Hf O O O Hf Hf O O O O O Hf O O O Hf O O O O O Hf Hf Hf Hf Hf Hf O O Hf O O O O Hf Hf O Hf O O Hf O Hf O O O O Hf Hf Hf O O O O Th O Th O O O O Th Th O O O", "tags": "110001111000001110101000011001101010100010010100000011001001111111111100121211121111221212211211111221221222122112122122212212122222111122121211111111111111", "positions_angstrom": [[0.794, 9.08, 10.12], [6.862, 0.872, 15.309], [5.775, 4.204, 5.502], [0.482, 7.724, 6.146], [7.397, 4.171, 7.512], [0.413, 10.263, 12.464], [8.54, 2.172, 10.551], [2.333, 8.743, 9.848], [7.037, 0.08, 16.763], [7.151, 4.893, 6.065], [1.87, 5.605, 8.381], [2.647, 4.184, 8.391], [4.549, 8.046, 6.403], [10.038, 4.964, 7.377], [7.245, 2.609, 9.619], [6.93, 5.488, 10.829], [6.345, 6.629, 9.794], [0.224, 9.252, 5.601], [7.623, 7.582, 9.56], [6.677, 8.81, 7.516], [8.062, 1.451, 11.885], [1.114, 0.074, 6.054], [10.056, 5.0, 5.746], [2.691, 8.866, 8.307], [0.391, 0.531, 7.422], [9.392, 3.522, 10.901], [1.264, 10.297, 13.814], [0.072, 7.45, 7.721], [1.223, 1.496, 5.273], [10.247, 5.834, 9.911], [9.093, 8.662, 11.481], [8.544, 4.627, 5.241], [3.764, 6.908, 11.381], [0.797, 4.043, 5.265], [2.883, 10.308, 13.501], [3.434, 2.932, 5.557], [6.841, 10.057, 9.887], [5.918, 7.465, 7.034], [4.088, 4.281, 7.656], [10.306, 6.548, 5.263], [2.589, 7.21, 10.354], [8.363, 1.619, 7.607], [0.286, 5.98, 8.402], [9.152, 5.697, 12.329], [2.669, 10.062, 6.107], [7.481, 5.968, 12.328], [9.507, 0.617, 8.229], [7.537, 9.067, 8.862], [5.611, 6.534, 8.327], [2.092, 7.518, 6.094], [8.942, 9.605, 8.334], [4.738, 3.371, 6.46], [5.393, 1.287, 14.796], [9.636, 1.253, 9.727], [7.131, 2.637, 7.997], [1.788, 3.089, 7.519], [6.888, 7.377, 12.746], [5.706, 2.26, 7.23], [6.842, 6.506, 6.098], [2.784, 3.797, 10.033], [3.755, 7.881, 12.733], [0.137, 8.884, 11.592], [2.642, 4.08, 11.662], [5.139, 7.281, 10.666], [3.638, 5.414, 12.019], [1.078, 4.624, 11.93], [3.212, 9.663, 10.869], [0.837, 7.696, 12.443], [3.787, 9.543, 12.38], [10.104, 4.896, 11.22], [1.808, 2.898, 5.881], [3.081, 8.616, 6.741], [6.984, 5.135, 16.792], [1.95, 9.144, 22.755], [8.988, 0.286, 19.143], [5.451, 9.142, 22.75], [3.986, 5.914, 16.993], [0.078, 6.772, 18.563], [5.769, 7.895, 18.637], [3.702, 2.745, 22.317], [3.272, 1.112, 16.537], [3.796, 1.511, 18.483], [7.575, 10.157, 14.462], [8.453, 2.68, 18.391], [3.704, 4.214, 20.926], [7.203, 4.213, 20.935], [5.192, 4.184, 17.419], [1.96, 6.701, 22.699], [0.524, 6.168, 16.688], [0.2, 4.217, 20.938], [7.2, 2.74, 22.321], [5.726, 2.373, 17.83], [3.371, 3.496, 18.038], [8.95, 6.7, 22.706], [3.991, 7.155, 18.668], [10.219, 1.948, 18.719], [1.947, 5.868, 18.908], [6.91, 4.954, 13.549], [8.322, 7.755, 17.514], [1.954, 3.893, 22.746], [7.205, 1.488, 20.735], [7.749, 4.191, 15.181], [3.709, 6.742, 20.74], [0.193, 1.491, 20.74], [4.778, 3.89, 15.352], [5.454, 5.331, 21.223], [0.198, 9.463, 20.941], [7.204, 6.741, 20.744], [5.486, 5.338, 19.085], [3.699, 9.462, 20.934], [8.949, 3.892, 22.754], [0.286, 2.652, 15.709], [3.597, 2.185, 14.704], [3.702, 7.993, 22.327], [2.116, 4.92, 16.944], [0.2, 7.996, 22.334], [8.951, 5.332, 21.23], [1.94, 0.703, 18.97], [5.452, 1.448, 22.687], [7.201, 7.993, 22.331], [3.7, 1.487, 20.735], [8.973, 5.657, 19.138], [7.203, 9.46, 20.936], [5.452, 6.698, 22.7], [7.563, 8.512, 15.833], [0.199, 2.744, 22.325], [5.346, 0.309, 19.144], [5.452, 0.076, 21.218], [0.203, 6.743, 20.749], [8.949, 9.144, 22.759], [1.949, 0.08, 21.223], [5.448, 3.89, 22.747], [7.206, 6.522, 18.573], [8.834, 7.395, 14.846], [2.473, 6.046, 14.926], [0.333, 8.636, 18.311], [1.949, 1.452, 22.691], [8.949, 0.08, 21.224], [7.199, 1.096, 18.579], [1.954, 5.333, 21.224], [3.134, 8.601, 17.772], [8.947, 1.449, 22.698], [10.374, 1.072, 16.902], [7.766, 2.244, 15.339], [1.548, 9.86, 17.033], [0.924, 9.086, 14.849], [4.624, 6.182, 14.54], [5.212, 10.138, 12.526], [9.692, 4.224, 14.965], [0.606, 3.474, 17.551], [2.09, 3.468, 15.458], [0.297, 6.672, 14.299], [7.325, 9.807, 12.065], [3.124, 3.007, 12.781], [1.205, 1.248, 14.539], [5.847, 7.639, 15.527]]}, "structure_after_r2SCAN": {"cell_angstrom": [10.5, 10.5, 28.0], "elements": "O Si O Si O O Si Si O Si O Si O O O O Si O O O O Si Si O O O Si O O O O O Si O O O O Si O O O O Si O O Si Si Si O O O Si O O Si O O O O O O Si Si O O O O O Si Si Si Si O O O O O Hf O Hf O Hf O O O O Hf O O O Hf O O O Hf Hf O O O O O Hf O O O Hf O O O O O Hf Hf Hf Hf Hf Hf O O Hf O O O O Hf Hf O Hf O O Hf O Hf O O O O Hf Hf Hf O O O O Th O Th O O O O Th Th O O O", "tags": "110001111000001110101000011001101010100010010100000011001001111111111100121211121111221212211211111221221222122112122122212212122222111122121211111111111111", "positions_angstrom": [[0.709, 9.314, 10.021], [6.696, 1.254, 15.222], [5.775, 4.204, 5.502], [0.482, 7.724, 6.146], [7.397, 4.171, 7.512], [0.298, 10.628, 12.317], [8.534, 2.215, 10.545], [2.231, 8.882, 9.813], [6.846, 0.512, 16.706], [7.151, 4.893, 6.065], [1.87, 5.605, 8.381], [2.647, 4.184, 8.391], [4.549, 8.046, 6.403], [10.038, 4.964, 7.377], [7.238, 2.641, 9.612], [6.796, 5.532, 10.847], [6.278, 6.685, 9.801], [0.224, 9.252, 5.601], [7.587, 7.599, 9.591], [6.677, 8.81, 7.516], [8.034, 1.494, 11.868], [1.114, 0.074, 6.054], [10.056, 5.0, 5.746], [2.691, 8.866, 8.307], [0.391, 0.531, 7.422], [9.341, 3.588, 10.936], [1.108, 10.638, 13.692], [0.072, 7.45, 7.721], [1.223, 1.496, 5.273], [10.184, 5.881, 9.882], [9.027, 8.871, 11.442], [8.544, 4.627, 5.241], [3.659, 7.065, 11.316], [0.797, 4.043, 5.265], [2.709, 10.439, 13.438], [3.434, 2.932, 5.557], [6.818, 10.087, 9.849], [5.918, 7.465, 7.034], [4.088, 4.281, 7.656], [10.306, 6.548, 5.263], [2.426, 7.356, 10.363], [8.363, 1.619, 7.607], [0.286, 5.98, 8.402], [9.057, 5.861, 12.27], [2.669, 10.062, 6.107], [7.378, 6.098, 12.292], [9.507, 0.617, 8.229], [7.537, 9.067, 8.862], [5.611, 6.534, 8.327], [2.092, 7.518, 6.094], [8.942, 9.605, 8.334], [4.738, 3.371, 6.46], [5.222, 1.674, 14.751], [9.63, 1.3, 9.715], [7.131, 2.637, 7.997], [1.788, 3.089, 7.519], [6.78, 7.531, 12.618], [5.706, 2.26, 7.23], [6.842, 6.506, 6.098], [2.754, 3.852, 10.036], [3.69, 8.081, 12.643], [0.054, 9.205, 11.505], [2.56, 4.247, 11.625], [5.026, 7.384, 10.575], [3.538, 5.585, 11.977], [1.002, 4.77, 11.903], [3.119, 9.831, 10.797], [0.814, 8.086, 12.405], [3.664, 9.758, 12.318], [10.018, 4.991, 11.213], [1.808, 2.898, 5.881], [3.081, 8.616, 6.741], [6.753, 5.591, 16.766], [1.689, 9.709, 22.654], [8.736, 0.812, 19.05], [5.189, 9.707, 22.65], [3.749, 6.38, 16.896], [-0.218, 7.329, 18.436], [5.558, 8.361, 18.44], [3.44, 3.309, 22.216], [3.051, 1.563, 16.497], [3.544, 2.025, 18.418], [7.376, 10.516, 14.405], [8.225, 3.161, 18.178], [3.442, 4.779, 20.826], [6.941, 4.778, 20.834], [4.941, 4.675, 17.366], [1.698, 7.266, 22.599], [0.261, 6.657, 16.597], [-0.061, 4.782, 20.838], [6.938, 3.305, 22.221], [5.484, 2.864, 17.741], [3.124, 3.989, 17.983], [8.688, 7.265, 22.606], [3.761, 7.651, 18.538], [9.986, 2.426, 18.575], [1.679, 6.385, 18.805], [6.825, 5.185, 13.572], [8.214, 8.17, 17.494], [1.693, 4.458, 22.646], [6.943, 2.053, 20.635], [7.603, 4.539, 15.244], [3.447, 7.307, 20.64], [-0.068, 2.056, 20.64], [4.592, 4.323, 15.302], [5.192, 5.896, 21.122], [-0.063, 10.027, 20.841], [6.942, 7.305, 20.644], [5.224, 5.845, 19.012], [3.438, 10.027, 20.834], [8.687, 4.456, 22.654], [0.145, 3.059, 15.553], [3.474, 2.632, 14.689], [3.44, 8.558, 22.227], [1.843, 5.398, 16.868], [-0.061, 8.561, 22.234], [8.689, 5.897, 21.13], [1.694, 1.185, 18.88], [5.19, 2.013, 22.586], [6.939, 8.557, 22.23], [3.438, 2.052, 20.635], [8.734, 6.129, 19.07], [6.941, 10.025, 20.836], [5.191, 7.263, 22.6], [7.378, 8.95, 15.824], [-0.062, 3.309, 22.224], [5.097, 0.823, 19.058], [5.19, 0.641, 21.117], [-0.059, 7.308, 20.649], [8.687, 9.708, 22.658], [1.688, 0.644, 21.123], [5.187, 4.455, 22.647], [6.978, 6.971, 18.482], [8.625, 7.9, 14.766], [2.239, 6.455, 14.861], [0.165, 9.172, 18.218], [1.687, 2.017, 22.591], [8.688, 0.645, 21.124], [6.951, 1.598, 18.474], [1.692, 5.898, 21.124], [2.969, 9.068, 17.565], [8.685, 2.014, 22.597], [10.19, 1.522, 16.779], [7.627, 2.598, 15.246], [1.369, 10.354, 16.891], [0.65, 9.499, 14.774], [4.419, 6.598, 14.505], [5.073, 10.383, 12.489], [9.522, 4.642, 14.927], [0.382, 3.924, 17.411], [1.919, 3.899, 15.383], [0.086, 7.114, 14.232], [7.188, 9.908, 12.045], [3.033, 3.198, 12.758], [1.104, 1.592, 14.437], [5.703, 8.051, 15.433]]}, "run_times": ["melt and quench of 2 cells with the learned potential PET-MAD, 64 runs (156 atoms): 2,173 to 4,870 s each on 4 vCPUs (AMD EPYC, Intel Xeon).", "r²SCAN relaxation, 128 runs (156 atoms): 116 to 802 s each on 16 vCPUs (AMD EPYC, Intel Xeon).", "HSE06 single point, 4 runs (156 atoms): 356 to 681 s each on 16 vCPUs (AMD EPYC, Intel Xeon)."]}